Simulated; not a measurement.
{"material": "amorphous SiO₂/largely crystalline HfO₂ with an oxide layer of 75% Ta and 25% Nb", "family": "dipole layers between amorphous silica and largely crystalline hafnia", "design": {"dopant": "Ta", "codopant": "Nb", "share": 25}, "added_cations_1e14_per_cm2": {"Nb": 1.81, "Ta": 5.44}, "method": "Learned potentials made this structure. NEP89 quenched the two films, and PET-MAD relaxed them, and then, with every mass set to 25 u, melted the middle of the stack at 5000 K, held it at 3200 K for 4.5 ps, cooled it to 1400 K in 9 ps and then to 100 K, and relaxed it. r²SCAN at 500 eV (PAW, Γ point, dipole correction) then relaxed it for up to 12 steps, towards 0.12 eV/Å. Atoms tagged 0 stayed where the potentials put them, and those tagged 2 moved as one body. The undoped stacks' and crystalline oxides' values were calculated beforehand in the DFT code, with the same PAW files. A threshold shift is the vacuum step of a blank, which is the same stack with a layer of HfO₂, less this stack's.", "check_against_measurements": "This method missed its check: for six elements, differences between mean shifts were 0.32 V off, where 0.25 was allowed and predicting no change gives 0.44. That supports a large change's direction, and not its size. The other quantities are unchecked. No measured shift was compared for Nb.", "limits": "There is no silicon channel, gate metal or fixed charge, and the layer was put at the interface by hand. The potentials have no explicit long-range electrostatics. PET-MAD's energies favour large dipoles more than r²SCAN's do, so it probably exaggerates differences between layers. The slab's free faces can set its gap. The melt's height is fixed by an assumed volume for each oxide, which the added thickness mostly repeats.", "note": "This is one small glass. Its step scatters from glass to glass by 0.6 to 1.2 V, depending on the layer, so only the mean of many is a prediction. A state's shares are as the DFT code divides it among the atoms, and another division would give other shares.", "zero_of_the_shifts": "The blank only adds HfO₂ to HfO₂, which should shift nothing, yet its vacuum step lies 0.26 ± 0.05 V from that of the stack with no layer, for an unknown cause. So the zero of these shifts is unsure by about that much, and those from the blank were mostly more negative than the measured ones. This layer's mean shift is negative from the blank and positive from the stack with no layer, so the calculation doesn't show which way it moves a threshold.", "threshold_shift_of_all_cells_V": {"mean": -0.196, "standard_error": 0.076, "cells": 127, "mean_from_the_stack_with_no_layer": 0.067}, "r2SCAN": {"vacuum_step_hafnia_less_silica_eV": -0.991, "slab_gap_eV": 3.388, "highest_filled_state_shares": {"O": 0.94, "Si": 0.0, "Hf": 0.06, "Ta": 0.0, "Nb": 0.0}, "lowest_empty_state_shares": {"O": 0.34, "Si": 0.01, "Hf": 0.1, "Ta": 0.19, "Nb": 0.37}, "threshold_shift_V": -0.635, "largest_force_left_eV_per_angstrom": 0.082, "dopants": {"Nb": {"effective_coordination_number": 4.81, "oxygen_bond_angstrom": 1.912, "share_of_its_oxygens_on_Si": 0.5, "share_of_its_oxygens_on_Hf": 0.3}, "Ta": {"effective_coordination_number": 5.13, "oxygen_bond_angstrom": 1.933, "share_of_its_oxygens_on_Si": 0.25, "share_of_its_oxygens_on_Hf": 0.61}}, "Si_O_Si_bridges": 42, "oxygens_on_one_Si": 12, "O_O_bonds": 0}, "structure_from_the_learned_potentials": {"cell_angstrom": [10.5, 10.5, 30.0], "elements": "O Si O O O O O O O O O O O Si Si Si O O Si Si O O O O Si Si O Si Si O Si O Si O O O O Si O Si Si O O O Si O O O O O Si O O O O O O O Si O Si O Si O O Si Si Si Si O O O O Hf O O O Hf O O O Hf O O Hf O O Hf Hf O O Hf O O O O Hf O O O O Hf Hf O Hf O Hf Hf O Hf O O O Hf O O Hf O O Hf O O O Hf Hf O Hf O O O O Hf Hf O O Hf O O O O O Hf O O O O O O Ta O O Ta O O O O O Ta O Nb O O Ta O O Nb O Ta O Ta O O", "tags": "1001100011101111001100100000111001101100011111010110100111100001110011001211212221112211222111111221212222212112122211212211211122122112211122211111111111111111111111111111", "positions_angstrom": [[6.985, 1.228, 12.408], [8.002, 7.991, 6.14], [7.133, 3.147, 7.51], [7.764, 6.597, 9.56], [2.261, 6.568, 10.848], [8.863, 3.274, 5.603], [6.727, 7.056, 5.753], [1.797, 2.548, 8.589], [10.32, 7.243, 12.077], [2.744, 6.489, 15.653], [4.954, 5.882, 10.144], [3.029, 1.208, 6.675], [9.346, 9.498, 12.769], [6.171, 1.274, 11.024], [9.931, 3.656, 11.768], [1.533, 5.742, 14.844], [7.755, 9.486, 5.478], [6.931, 1.698, 5.254], [4.348, 3.497, 11.867], [2.007, 10.438, 10.883], [6.109, 5.636, 7.886], [7.339, 0.576, 7.614], [10.187, 2.552, 10.593], [2.779, 5.827, 8.491], [5.842, 5.8, 6.298], [6.678, 1.872, 8.381], [9.803, 2.257, 8.058], [6.895, 0.259, 6.055], [4.723, 9.396, 9.691], [1.716, 5.838, 13.246], [1.013, 6.185, 11.825], [10.271, 7.116, 8.271], [10.006, 3.238, 6.74], [1.266, 9.413, 11.871], [5.73, 4.276, 12.274], [5.298, 10.439, 6.057], [3.473, 3.182, 13.193], [7.047, 4.208, 13.241], [10.113, 4.796, 7.186], [2.876, 5.554, 6.891], [8.895, 7.682, 8.929], [7.105, 2.008, 9.914], [8.402, 3.84, 12.339], [5.818, 10.314, 10.449], [9.087, 8.244, 11.765], [0.523, 0.756, 13.593], [8.03, 8.326, 7.724], [3.32, 4.199, 10.806], [1.516, 6.285, 6.306], [4.815, 2.102, 11.196], [0.4, 9.732, 13.193], [4.183, 9.732, 8.223], [0.145, 6.318, 15.332], [0.881, 2.665, 6.091], [4.234, 6.1, 6.168], [9.165, 8.649, 10.193], [7.262, 5.657, 13.949], [3.338, 9.577, 10.523], [3.337, 5.634, 10.029], [3.01, 3.944, 6.698], [10.464, 6.344, 6.847], [6.355, 4.455, 5.483], [4.367, 0.51, 7.261], [0.147, 4.977, 11.166], [0.971, 0.452, 9.704], [6.144, 6.554, 9.247], [2.219, 2.569, 7.01], [7.271, 3.165, 5.898], [0.415, 1.951, 9.261], [5.569, 8.067, 9.367], [9.401, 7.14, 5.841], [5.075, 1.674, 8.163], [4.037, 1.849, 21.014], [9.186, 10.05, 24.318], [0.518, 9.823, 20.927], [0.46, 7.218, 21.068], [5.686, 8.586, 22.925], [9.336, 0.483, 20.703], [2.186, 0.809, 22.738], [2.187, 3.335, 22.927], [7.436, 0.844, 24.694], [7.753, 8.484, 19.418], [7.548, 2.548, 17.267], [0.609, 4.685, 20.673], [7.435, 7.468, 23.215], [3.934, 6.094, 24.686], [3.434, 4.435, 20.435], [7.521, 3.235, 19.383], [2.186, 10.052, 24.32], [3.937, 8.902, 24.746], [9.184, 0.804, 22.736], [5.671, 0.337, 20.693], [9.291, 7.103, 19.055], [5.185, 1.06, 18.821], [3.97, 9.762, 20.84], [9.196, 1.702, 19.104], [5.79, 3.159, 16.489], [3.936, 0.844, 24.69], [2.186, 8.585, 22.928], [2.163, 1.664, 19.146], [5.687, 6.061, 22.733], [3.864, 2.92, 19.204], [3.936, 2.219, 23.219], [9.186, 3.33, 22.93], [5.686, 4.803, 24.315], [7.433, 3.654, 24.745], [3.934, 7.47, 23.217], [8.979, 0.969, 17.108], [7.435, 8.902, 24.742], [5.533, 10.241, 17.359], [7.286, 1.931, 20.946], [0.437, 3.651, 24.745], [2.001, 3.949, 18.233], [5.687, 10.053, 24.318], [9.188, 8.581, 22.927], [0.433, 6.092, 24.695], [9.096, 5.746, 20.589], [7.56, 9.954, 20.779], [9.189, 6.054, 22.734], [3.841, 8.15, 19.338], [2.18, 6.058, 22.736], [3.936, 3.653, 24.745], [5.681, 3.675, 18.566], [2.277, 0.379, 20.669], [0.435, 7.464, 23.22], [5.762, 8.999, 19.215], [0.404, 3.083, 19.308], [1.693, 4.167, 15.286], [0.436, 8.901, 24.746], [7.435, 6.095, 24.686], [3.855, 2.635, 17.055], [2.186, 4.802, 24.318], [7.435, 2.217, 23.22], [4.594, 6.529, 18.271], [7.462, 4.693, 20.668], [0.436, 2.216, 23.219], [5.686, 3.336, 22.924], [7.696, 7.337, 21.017], [2.322, 1.616, 15.172], [2.166, 9.352, 19.168], [5.688, 0.81, 22.738], [9.186, 4.801, 24.319], [0.434, 0.842, 24.69], [9.495, 9.579, 19.094], [5.549, 7.496, 15.088], [5.662, 1.082, 15.751], [0.386, 1.948, 21.063], [10.026, 10.01, 16.32], [10.347, 8.222, 15.876], [0.897, 8.744, 14.38], [0.383, 3.295, 13.045], [0.51, 8.306, 19.427], [5.214, 5.03, 16.075], [6.666, 3.095, 14.421], [0.268, 2.243, 17.176], [3.686, 7.148, 21.087], [4.249, 8.751, 17.118], [6.962, 0.911, 14.284], [7.476, 10.02, 17.506], [1.826, 2.146, 13.4], [0.666, 7.984, 17.496], [2.354, 1.258, 11.785], [7.185, 7.58, 14.188], [7.663, 7.693, 12.309], [8.481, 7.808, 15.48], [4.432, 6.697, 16.441], [6.788, 9.564, 14.167], [1.964, 2.86, 16.589], [9.284, 4.254, 19.012], [2.235, 5.779, 20.735], [2.058, 6.836, 19.176], [8.528, 1.2, 15.101]]}, "structure_after_r2SCAN": {"cell_angstrom": [10.5, 10.5, 30.0], "elements": "O Si O O O O O O O O O O O Si Si Si O O Si Si O O O O Si Si O Si Si O Si O Si O O O O Si O Si Si O O O Si O O O O O Si O O O O O O O Si O Si O Si O O Si Si Si Si O O O O Hf O O O Hf O O O Hf O O Hf O O Hf Hf O O Hf O O O O Hf O O O O Hf Hf O Hf O Hf Hf O Hf O O O Hf O O Hf O O Hf O O O Hf Hf O Hf O O O O Hf Hf O O Hf O O O O O Hf O O O O O O Ta O O Ta O O O O O Ta O Nb O O Ta O O Nb O Ta O Ta O O", "tags": "1001100011101111001100100000111001101100011111010110100111100001110011001211212221112211222111111221212222212112122211212211211122122112211122211111111111111111111111111111", "positions_angstrom": [[7.085, 1.016, 12.369], [8.002, 7.991, 6.14], [7.133, 3.147, 7.51], [7.781, 6.581, 9.551], [2.298, 6.394, 10.889], [8.863, 3.274, 5.603], [6.727, 7.056, 5.753], [1.797, 2.548, 8.589], [10.348, 7.074, 11.992], [2.875, 6.162, 15.615], [4.98, 5.881, 10.168], [3.029, 1.208, 6.675], [9.448, 9.323, 12.821], [6.237, 1.161, 11.018], [9.963, 3.448, 11.771], [1.612, 5.462, 14.85], [7.755, 9.486, 5.478], [6.931, 1.698, 5.254], [4.398, 3.372, 11.825], [2.028, 10.349, 10.838], [6.109, 5.636, 7.886], [7.339, 0.576, 7.614], [10.202, 2.358, 10.589], [2.779, 5.827, 8.491], [5.842, 5.8, 6.298], [6.678, 1.872, 8.381], [9.803, 2.257, 8.058], [6.895, 0.259, 6.055], [4.753, 9.348, 9.662], [1.706, 5.624, 13.253], [1.033, 5.992, 11.827], [10.271, 7.116, 8.271], [10.006, 3.238, 6.74], [1.29, 9.297, 11.805], [5.782, 4.134, 12.253], [5.298, 10.439, 6.057], [3.46, 3.129, 13.119], [7.109, 4.03, 13.207], [10.113, 4.796, 7.186], [2.876, 5.554, 6.891], [8.895, 7.682, 8.929], [7.1, 1.99, 9.916], [8.428, 3.634, 12.286], [5.896, 10.227, 10.384], [9.14, 8.126, 11.76], [0.721, 0.51, 13.703], [8.03, 8.326, 7.724], [3.454, 4.056, 10.676], [1.516, 6.285, 6.306], [4.854, 1.924, 11.269], [0.52, 9.523, 13.205], [4.183, 9.732, 8.223], [0.242, 6.027, 15.406], [0.881, 2.665, 6.091], [4.234, 6.1, 6.168], [9.182, 8.623, 10.21], [7.397, 5.469, 13.889], [3.393, 9.514, 10.532], [3.384, 5.546, 10.009], [3.01, 3.944, 6.698], [10.464, 6.344, 6.847], [6.355, 4.455, 5.483], [4.367, 0.51, 7.261], [0.201, 4.761, 11.178], [1.042, 0.364, 9.613], [6.163, 6.529, 9.248], [2.219, 2.569, 7.01], [7.271, 3.165, 5.898], [0.437, 1.87, 9.227], [5.575, 8.028, 9.28], [9.401, 7.14, 5.841], [5.075, 1.674, 8.163], [4.238, 1.51, 20.983], [9.393, 9.675, 24.287], [0.711, 9.472, 20.881], [0.664, 6.864, 21.037], [5.893, 8.211, 22.894], [9.505, 0.139, 20.659], [2.393, 0.434, 22.707], [2.394, 2.96, 22.895], [7.644, 0.468, 24.663], [7.931, 8.121, 19.421], [7.764, 2.359, 17.215], [0.813, 4.33, 20.653], [7.642, 7.093, 23.183], [4.141, 5.719, 24.655], [3.635, 4.116, 20.419], [7.727, 2.911, 19.368], [2.393, 9.676, 24.288], [4.144, 8.527, 24.715], [9.391, 0.429, 22.704], [5.873, -0.002, 20.661], [9.506, 6.764, 19.016], [5.376, 0.756, 18.785], [4.173, 9.431, 20.806], [9.383, 1.376, 19.057], [5.976, 2.958, 16.491], [4.143, 0.469, 24.658], [2.393, 8.21, 22.896], [2.374, 1.351, 19.103], [5.894, 5.686, 22.702], [4.069, 2.611, 19.193], [4.143, 1.844, 23.188], [9.393, 2.954, 22.899], [5.893, 4.428, 24.284], [7.64, 3.279, 24.714], [4.142, 7.095, 23.185], [9.146, 0.76, 17.016], [7.642, 8.527, 24.71], [5.735, 9.973, 17.307], [7.501, 1.557, 20.902], [0.644, 3.276, 24.714], [2.171, 3.654, 18.222], [5.894, 9.678, 24.287], [9.395, 8.206, 22.896], [0.64, 5.717, 24.664], [9.331, 5.393, 20.556], [7.74, 9.58, 20.783], [9.396, 5.678, 22.703], [4.028, 7.846, 19.308], [2.387, 5.683, 22.705], [4.144, 3.278, 24.713], [5.881, 3.383, 18.579], [2.468, 0.052, 20.626], [0.642, 7.089, 23.189], [5.964, 8.687, 19.143], [0.6, 2.751, 19.281], [1.76, 3.867, 15.242], [0.644, 8.526, 24.715], [7.642, 5.72, 24.655], [4.05, 2.42, 17.042], [2.393, 4.427, 24.287], [7.642, 1.842, 23.189], [4.76, 6.249, 18.212], [7.719, 4.311, 20.7], [0.643, 1.841, 23.188], [5.893, 2.961, 22.893], [7.908, 6.961, 20.984], [2.579, 1.416, 15.12], [2.366, 9.045, 19.135], [5.896, 0.435, 22.706], [9.393, 4.426, 24.287], [0.641, 0.466, 24.659], [9.648, 9.229, 19.096], [5.63, 7.263, 14.98], [5.848, 0.887, 15.761], [0.593, 1.577, 21.016], [10.128, 9.749, 16.235], [10.465, 7.954, 15.851], [0.997, 8.435, 14.315], [0.366, 3.049, 13.067], [0.694, 7.988, 19.399], [5.446, 4.83, 16.066], [6.756, 2.9, 14.376], [0.472, 1.927, 17.139], [3.88, 6.811, 21.04], [4.438, 8.469, 17.054], [7.107, 0.732, 14.256], [7.668, 9.836, 17.47], [1.896, 1.999, 13.414], [0.846, 7.779, 17.448], [2.332, 1.172, 11.75], [7.294, 7.388, 14.17], [7.711, 7.578, 12.283], [8.578, 7.546, 15.499], [4.564, 6.462, 16.388], [6.919, 9.381, 14.213], [2.151, 2.596, 16.566], [9.49, 3.929, 18.976], [2.426, 5.459, 20.696], [2.235, 6.523, 19.129], [8.701, 1.033, 15.015]]}, "run_times": ["melt and quench of 2 cells with the learned potential PET-MAD, 64 runs (172 atoms): 3,466 to 6,627 s each on 4 vCPUs (AMD EPYC, Intel Xeon).", "r²SCAN relaxation, 128 runs (172 atoms): 137 to 808 s each on 16 vCPUs (AMD EPYC, Intel Xeon).", "HSE06 single point, 4 runs (172 atoms): 474 to 618 s each on 16 vCPUs (AMD EPYC)."]}